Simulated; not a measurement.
{"formula": "C12H10ClIN2", "space_group": "P-1", "property": "electric field gradients and quadrupole couplings", "method": {"name": "r²SCAN+rVV10", "program": "dft", "known_error": "In our tests on 74 crystals, 83 quadrupole couplings of various elements lay typically 10% from the measured ones, and within 25% four times in five, though small ones can be far off."}, "notes": ["The gradients are for atoms at rest. Vzz is the tensor's principal value of largest size. A coupling is the size of eQVzz/h, for the isotope's tabulated quadrupole moment Q (Stone, IAEA, INDC(NDS)-0833, 2021). A site's number counts its element's sites in the structure's order.", "Spin–orbit coupling is left out, which can move the gradients at and beside I. In our tests it moved some heavy elements' by next to nothing, and Bi's in Bi₂Se₃ by over half.", "Our tests had no ²H, and no ¹⁴N in a molecule. Where water or a CH₃, NH₃ or NH₄ group turns, a measured coupling is an average, and can be far smaller.", "The remaining notes are on the crystal's structure and ground state.", "With spin–orbit coupling a gap in r²SCAN+rVV10 is usually too narrow, so it needn't be nearer the real one than the gap without."], "caution": "Some of these results are doubtful; see the notes after them.", "values": {"sites": {"C1": {"Vzz_1e21_V_per_m2": 4.12, "asymmetry": 0.03}, "C2": {"Vzz_1e21_V_per_m2": -3.55, "asymmetry": 0.37}, "C3": {"Vzz_1e21_V_per_m2": 4.38, "asymmetry": 0.3}, "C4": {"Vzz_1e21_V_per_m2": 3.38, "asymmetry": 0.1}, "C5": {"Vzz_1e21_V_per_m2": 3.32, "asymmetry": 0.24}, "C6": {"Vzz_1e21_V_per_m2": 2.05, "asymmetry": 0.61}, "C7": {"Vzz_1e21_V_per_m2": 3.33, "asymmetry": 0.27}, "C8": {"Vzz_1e21_V_per_m2": 2.6, "asymmetry": 0.27}, "C9": {"Vzz_1e21_V_per_m2": -3.51, "asymmetry": 0.42}, "C10": {"Vzz_1e21_V_per_m2": 3.23, "asymmetry": 0.07}, "C11": {"Vzz_1e21_V_per_m2": -3.71, "asymmetry": 0.36}, "C12": {"Vzz_1e21_V_per_m2": 2.66, "asymmetry": 0.31}, "H1": {"Vzz_1e21_V_per_m2": 2.82, "asymmetry": 0.02, "isotope": "2H", "quadrupole_coupling_size_MHz": 0.195, "highest_NQR_line_MHz": 0.147}, "H2": {"Vzz_1e21_V_per_m2": 2.63, "asymmetry": 0.1, "isotope": "2H", "quadrupole_coupling_size_MHz": 0.181, "highest_NQR_line_MHz": 0.141}, "H3": {"Vzz_1e21_V_per_m2": 2.85, "asymmetry": 0.07, "isotope": "2H", "quadrupole_coupling_size_MHz": 0.197, "highest_NQR_line_MHz": 0.151}, "H4": {"Vzz_1e21_V_per_m2": 2.86, "asymmetry": 0.06, "isotope": "2H", "quadrupole_coupling_size_MHz": 0.198, "highest_NQR_line_MHz": 0.151}, "H5": {"Vzz_1e21_V_per_m2": 2.65, "asymmetry": 0.11, "isotope": "2H", "quadrupole_coupling_size_MHz": 0.183, "highest_NQR_line_MHz": 0.142}, "H6": {"Vzz_1e21_V_per_m2": 2.88, "asymmetry": 0.05, "isotope": "2H", "quadrupole_coupling_size_MHz": 0.199, "highest_NQR_line_MHz": 0.152}, "H7": {"Vzz_1e21_V_per_m2": 2.75, "asymmetry": 0.05, "isotope": "2H", "quadrupole_coupling_size_MHz": 0.19, "highest_NQR_line_MHz": 0.145}, "H8": {"Vzz_1e21_V_per_m2": 2.74, "asymmetry": 0.06, "isotope": "2H", "quadrupole_coupling_size_MHz": 0.189, "highest_NQR_line_MHz": 0.145}, "H9": {"Vzz_1e21_V_per_m2": 2.73, "asymmetry": 0.07, "isotope": "2H", "quadrupole_coupling_size_MHz": 0.188, "highest_NQR_line_MHz": 0.145}, "H10": {"Vzz_1e21_V_per_m2": 2.77, "asymmetry": 0.08, "isotope": "2H", "quadrupole_coupling_size_MHz": 0.191, "highest_NQR_line_MHz": 0.148}, "N1": {"Vzz_1e21_V_per_m2": 3.89, "asymmetry": 0.77, "isotope": "14N", "quadrupole_coupling_size_MHz": 1.92, "highest_NQR_line_MHz": 1.81}, "N2": {"Vzz_1e21_V_per_m2": 9.77, "asymmetry": 0.81, "isotope": "14N", "quadrupole_coupling_size_MHz": 4.83, "highest_NQR_line_MHz": 4.6}, "I": {"Vzz_1e21_V_per_m2": -3.11, "asymmetry": 0.46, "isotope": "127I", "quadrupole_coupling_size_MHz": 51.8, "highest_NQR_line_MHz": 15.0}, "Cl": {"Vzz_1e21_V_per_m2": 34.5, "asymmetry": 0.12, "Vzz_axis": "towards a neighbouring C", "isotope": "35Cl", "quadrupole_coupling_size_MHz": 68.1, "highest_NQR_line_MHz": 34.1}}}, "structure": {"cell": {"a": 6.307, "b": 7.085, "c": 14.034, "alpha": 76.34, "beta": 80.08, "gamma": 80.05}, "sites": [["C", "2i", 0.0155, 0.2227, 0.028], ["C", "2i", 0.105, 0.3596, 0.1536], ["C", "2i", 0.1303, 0.4437, 0.7016], ["C", "2i", 0.1475, 0.1666, 0.6261], ["C", "2i", 0.162, 0.3046, 0.0638], ["C", "2i", 0.1792, 0.3618, 0.6141], ["C", "2i", 0.1852, 0.806, 0.916], ["C", "2i", 0.1917, 0.0757, 0.5466], ["C", "2i", 0.2354, 0.7523, 0.8257], ["C", "2i", 0.2533, 0.467, 0.52], ["C", "2i", 0.2666, 0.1826, 0.4541], ["C", "2i", 0.298, 0.3779, 0.4396], ["H", "2i", 0.0583, 0.1816, 0.9568], ["H", "2i", 0.0703, 0.3461, 0.7699], ["H", "2i", 0.0847, 0.0876, 0.6987], ["H", "2i", 0.1694, 0.9239, 0.5566], ["H", "2i", 0.2089, 0.428, 0.1853], ["H", "2i", 0.2747, 0.6193, 0.5094], ["H", "2i", 0.32, 0.3263, 0.0215], ["H", "2i", 0.3036, 0.87, 0.9414], ["H", "2i", 0.3546, 0.4596, 0.3665], ["H", "2i", 0.3851, 0.7716, 0.7761], ["N", "2i", 0.0914, 0.6695, 0.7937], ["N", "2i", 0.1524, 0.6217, 0.7004], ["I", "2i", 0.4208, 0.7691, 0.1669], ["Cl", "2i", 0.3181, 0.0667, 0.3549]], "relaxed_in": "r²SCAN+rVV10", "starting_structure": "a measured one from the Crystallography Open Database"}, "ground_state": {"method": "r²SCAN+rVV10", "program": "dft", "energy_above_hull_meV_per_atom": 322, "magnetic_order": "none"}, "notes_on_the_results": {"notes": ["By Löwdin's projections, Cl's p orbital along the axis of Vzz holds 1.27 electrons, and the two across it 1.92 each on average. These counts move charge from anions to cations, so they compare only between sites with like neighbours, and to about 0.03 electron. In our tests such counts followed large changes of a gradient, but not always those of about 10%.", "Where the asymmetry is near 1, Vzz's sign and axis say little.", "The remaining notes are on the crystal's structure and ground state.", "Its volume ends 6% smaller than in the measured structure from which it began. The calculation leaves out thermal and zero-point expansion.", "In our tests on crystals of molecules, so narrow a gap in r²SCAN+rVV10 was typically 25 to 40% narrower than HSE06's, which may itself be too narrow."]}, "run_times": {"this_property": ["r²SCAN+rVV10 single point with electric field gradients (52 atoms, 80 k-points): 21 s on 16 vCPUs (AMD EPYC).", "r²SCAN+rVV10 single point (52 atoms, 80 k-points): 39 s on 16 vCPUs (AMD EPYC).", "Together these used 16 vCPU-minutes."]}}